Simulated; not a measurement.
{"formula": "Rb2ScV3F12", "space_group": "R-3m", "property": "magnetocrystalline anisotropy and orbital moments", "method": {"name": "r²SCAN with spin–orbit coupling, in the projected form, by second variation, without the spins' canting", "program": "dft", "known_error": "Our tests hardly cover such a crystal, and so don't give its error. r²SCAN has no unique form for spins that can tilt. On 60 random magnets with small cells, in the DFT code but with older PAW data and coarser k-meshes, the spin–orbit part in its multicollinear form, which we trust less, differed from the projected form's by a median of 21%, and had the other sign for 6."}, "notes": ["These values belong to the calculated collinear order, which may well not be the real one, and another order would have others.", "The anisotropy is for 0 K, and includes the dipolar energy. We haven't tested the orbital moments against measurements.", "The remaining notes are on the crystal's structure and ground state.", "r²SCAN+U can choose the wrong magnetic order, or give one to a crystal that really has none."], "caution": "Some of these results are doubtful; see the notes after them.", "values": {"anisotropy_constant_MJ_per_m3": -0.25, "anisotropy_energy_meV_per_magnetic_atom": -0.15, "easy_plane_at_right_angles_to": "c", "direction_is_clear_of_the_known_error": null, "field_that_turns_it_out_of_the_plane_T": 2.0, "spin_magnetisation_T": 0.32, "orbital_moments_μB": {"spins along c": {"V": -0.022}, "spins along a": {"V": -0.039}}}, "structure": {"cell": {"a": 7.386, "c": 18.616}, "sites": [["Rb", "6c", 0, 0, 0.3851], ["Sc", "3a", 0, 0, 0], ["V", "9d", 0.5, 0, 0.5], ["F", "18h", 0.1306, 0.8694, 0.9404], ["F", "18h", 0.1315, 0.8685, 0.1918]], "relaxed_in": "r²SCAN+U (U = 1 eV on V)", "starting_structure": "a calculated one from the Alexandria database"}, "ground_state": {"method": "r²SCAN+U", "program": "dft", "energy_above_hull_meV_per_atom": 13, "magnetic_order": "ferromagnetic", "kind_of_order_is_decided_in_this_method": false}, "notes_on_the_results": {"notes": ["These values may be far off, even in sign, since it is an insulator whose V has 2 of one spin's d orbitals, and none of the other's, over 80% full.", "Spin–orbit coupling is added to the collinear state by second variation. In r²SCAN the spin moments within atomic spheres are V 2.01 μB. This calculation leaves out the U, so its moments and gap differ from the ground state's. Without spin–orbit coupling, and on a rough k-mesh, the gap is about 0.1 eV, though the ground state's bands touch or overlap between its points.", "The spins come out lying in the plane at right angles to c. Along c they cost 0.153 meV per magnetic atom more, so K = −0.251 MJ/m³. In our tests on insulators semilocal functionals have missed by as much as this K, so which direction is easiest is in some doubt.", "In meV per magnetic atom, the energy along a less that along c is made of −0.134 from spin–orbit coupling in second variation and −0.020 from the dipolar fields between the atoms (without a sample's shape). Half the change in each element's spin–orbit energy is Rb +0.000, Sc +0.000, V −0.124, F −0.010. That splits what two elements cause together equally between them, and would add up to the first part if second order were exact.", "Orbital moments are means over a site's atoms, projected on orthogonalised (Löwdin) atomic orbitals, in second variation, and positive where parallel to the atom's spin.", "As a magnet it has no easy axis, and so no magnetic hardness.", "The dipolar part is summed over the spin density of the run without spin–orbit coupling. It leaves out each atom's field on itself, taking an atom to be all the points that lie nearest to it. With touching spheres as the atoms, it would be −0.021 meV per magnetic atom, in place of −0.020.", "In its projected form, r²SCAN sees the spin density only along the direction that is being tested, so a tilt of the spins away from that direction has no exchange field. Symmetry lets the spins cant when they lie along some of these directions. The projected form leaves out the energy of that canting, which can exceed the whole anisotropy, and reverse its sign. Second variation in the multicollinear form, which includes canting but can also give an ion a false anisotropy, above all one of spin ½, would make the whole energy along a less that along c −0.126 meV per magnetic atom, in place of −0.153.", "The finest k-mesh has 1,000 points, with a smearing of 0.1 eV. The directions are compared by their free energies at that smearing. The PAW data and the cutoff, of 627 eV, are the defaults of the DFT code.", "The remaining notes are on the crystal's structure and ground state.", "The magnetic order is undecided, since the lowest states are too close to rank with confidence.", "The ground state's Fermi level lies about 0.3 eV below a gap of about 1.7 eV, with 1 hole between them for every 18 atoms.", "The crystal comes out as a metal with its U, which suits insulators: a U favours moments, and an order of charges or orbitals that would open a gap can be missed."]}, "run_times": {"this_property": ["r²SCAN single point (18 atoms, 5×5×5 k-mesh, spin-polarised): 3.0 min on 4 vCPUs (Intel Xeon).", "NumPy and SciPy, dipolar sum over the spin density: 50 s on 4 vCPUs (Intel Xeon).", "r²SCAN single point with force-theorem magnetic anisotropy, continued from the converged state, 2 runs (18 atoms, 5×5×5 k-mesh, 10×10×10 k-mesh for the non-self-consistent bands, spin-polarised): 6.1 to 6.8 min each on 4 vCPUs (Intel Xeon).", "Together these used 67 vCPU-minutes."]}}